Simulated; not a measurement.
{"subject": "Segregation of N to the coherent interface of Ir(111) with Ru(0001)", "series": ["Guests at the coherent interface of Ir(111) with Ru(0001), in which the guest changes", "N at the interfaces of Ir (fcc), in which the other material or the faces that meet changes"], "method": "Plane-wave PAW r²SCAN, at a cutoff of 570 eV, with no spin–orbit coupling, zero-point energy or entropy. The periodic cell has 120 sites and one guest for every 0.77 nm² of the interface, 9.4 Å from its images. Its size is fixed, and its second interface, whose atoms are held, is 13.3 Å away across the Ir. The learned potential PET-MAD proposed forms at the interface from 35 starts. r²SCAN relaxed 7 of those forms, mostly the likeliest to be lowest. The perfect crystal, in a cell of 108 sites, was searched likewise. The starts had the guest both on sites and in holes, and an atom that it replaces goes to the perfect crystal. A guest beside a vacancy wasn't tried, and a large one may lie lower there. Nor was it tried on the sites of the Ru or inside that, where it may lie lower. Relaxations ran to 0.015 eV/Å, looser than the program's default, on 6 k-points with a Gaussian smearing of 0.25 eV. Each energy is a single point on 36 k-points, at a smearing of 0.15 eV, with a search for lower electronic states, extrapolated to no smearing. In those the program solves a few k-points and interpolates to the rest, which isn't its default, and the search's trials take a coarser mesh. The other cells' meshes are about as dense. The other methods are such single points on r²SCAN's lowest structures, scaled to their own volume of Ir: PBEsol (480 eV, lengths × 0.9959) and RPBE (480 eV, lengths × 1.011). Neighbours are an element's atoms up to 1.25 times as far as its nearest. A segregation energy is a form's energy less that of the guest's lowest form in the perfect crystal, so a negative one means that the interface binds it. Whether the guest would dissolve or precipitate isn't tested.", "known_errors": "In our tests on 6 cases at interfaces, twice the area moved the lowest segregation energy by 0.04 eV on average (8% of the mean size, and at most 0.11 eV), and the change in the work of separation by 0.07 eV on average (8% of the mean size, and at most 0.18 eV). Harder searches on other potentials found a form over 0.05 eV lower, in the bulk or at the interface, in none of 20 random cases, and on the faces in 4 of 20. None of those tests had a compound wire or SiO2. ", "lab_check": "Too few measurements could be compared to pass or fail our segregation energies at interfaces. Against the only one, a loosely measured enthalpy at Al's interface with Al₂O₃, r²SCAN bound the guest too weakly, by 57% of the measured size.", "clean_interface": {"method": "r²SCAN", "surface_cells_of_wire_and_partner": [1, 1], "angle_between_their_shortest_lattice_vectors_deg": 0.0, "wire_strain_percent": 0, "partner_principal_strains_percent": [0.5, 0.5], "wire_thickness_A": 13.3, "partner_thickness_A": 8.5, "wire_atoms_in_a_full_layer": 12, "wire_atoms_added_at_the_interface": 0, "wires_outer_layers": [{"atoms": 12, "spacing_from_the_partners_first_layer_A": 2.17}], "pairs_across_the_interface": {"Ir-Ru": {"shortest_A": 2.68, "within_3.44_A": {"pairs_per_nm2": 46.9, "mean_A": 2.68}}}, "work_of_separation_J_m2": 5.48, "work_of_parting_one_layer_within_the_wire_J_m2": 4.76, "found_by": "learned potentials' searches over translations and the number of the wire's atoms, with the lowest forms relaxed in r²SCAN. The orientation and termination were chosen, and the interface was kept sharp."}, "in_the_perfect_crystal": [{"form": "interstitial", "r²SCAN": {"nearest_site_of_the_clean_cell_A": 1.66, "guest_to_neighbours_A": {"Ir": [1.9, 1.9, 1.9, 1.9]}, "guest_Voronoi_volume_A3": 10.3, "largest_move_of_the_host_A": 0.24, "guest_Bader_charge_e": -0.93}}, {"form": "in place of Ir", "r²SCAN": {"site_without_the_guest": {"neighbours": "12 Ir at a mean 2.72 Å", "Voronoi_volume_A3": 14.2}, "guest_off_that_site_A": 1.07, "guest_to_neighbours_A": {"Ir": [1.96, 1.96, 1.96]}, "guest_Voronoi_volume_A3": 13.2, "largest_move_of_the_host_A": 0.06, "guest_Bader_charge_e": -0.76, "above_the_lowest_eV": 0.93}}], "at_the_interface": [{"form": "interstitial, 0.5 Å from the plane, towards the Ru", "such_places_per_nm2": 15.62, "r²SCAN": {"nearest_site_of_the_clean_cell_A": 1.54, "guest_to_neighbours_A": {"Ir": [1.86], "Ru": [1.88, 1.88, 1.88]}, "guest_Voronoi_volume_A3": 9.7, "largest_move_of_the_host_A": 0.32, "guest_Bader_charge_e": -0.96, "segregation_energy_eV": -0.74}}, {"form": "interstitial, 2.7 Å from the plane", "such_places_per_nm2": 15.62, "r²SCAN": {"nearest_site_of_the_clean_cell_A": 1.64, "guest_to_neighbours_A": {"Ir": [1.91, 1.91, 1.91, 1.91]}, "guest_Voronoi_volume_A3": 10.3, "largest_move_of_the_host_A": 0.27, "guest_Bader_charge_e": -0.94, "segregation_energy_eV": -0.23}}, {"form": "interstitial, 0.6 Å from the plane", "such_places_per_nm2": 15.62, "r²SCAN": {"nearest_site_of_the_clean_cell_A": 1.64, "guest_to_neighbours_A": {"Ru": [1.89], "Ir": [1.9, 1.9, 1.9]}, "guest_Voronoi_volume_A3": 10.2, "largest_move_of_the_host_A": 0.25, "guest_Bader_charge_e": -0.95, "segregation_energy_eV": -0.17}}, {"form": "interstitial, 1.6 Å from the plane", "such_places_per_nm2": 15.62, "r²SCAN": {"nearest_site_of_the_clean_cell_A": 1.66, "guest_to_neighbours_A": {"Ir": [1.91, 1.91, 1.91, 1.91]}, "guest_Voronoi_volume_A3": 10.3, "largest_move_of_the_host_A": 0.24, "guest_Bader_charge_e": -0.94, "segregation_energy_eV": -0.11}}, {"form": "interstitial, 3.9 Å from the plane", "such_places_per_nm2": 15.62, "r²SCAN": {"nearest_site_of_the_clean_cell_A": 1.66, "guest_to_neighbours_A": {"Ir": [1.9, 1.9, 1.9, 1.9]}, "guest_Voronoi_volume_A3": 10.3, "largest_move_of_the_host_A": 0.24, "guest_Bader_charge_e": -0.93, "segregation_energy_eV": -0.09}}, {"form": "interstitial, on the plane", "such_places_per_nm2": 15.62, "r²SCAN": {"nearest_site_of_the_clean_cell_A": 1.88, "guest_to_neighbours_A": {"Ir": [2.02, 2.02, 2.02], "Ru": [2.03, 2.03, 2.03]}, "guest_Voronoi_volume_A3": 8.3, "largest_move_of_the_host_A": 0.14, "guest_Bader_charge_e": -1.06, "segregation_energy_eV": 0.24}}], "lowest_form": {"segregation_energy_eV": {"r²SCAN": -0.74, "PBEsol": -0.79, "RPBE": -0.71}, "agreement": "The methods agree on the sign. In r²SCAN, PBEsol and RPBE the interface binds the guest. They span 0.08 eV, or 10% of the largest."}, "cohesion": {"method": "The cell is parted between its two materials by 13 Å of vacuum, with a dipole correction, and relaxed. The change in the work of separation is the guest's energy on the faces less that in its lowest form at the interface (Rice and Wang's measure), so a positive one strengthens it and a negative one embrittles it. This is ideal brittle parting, with no plasticity, and it matters only as far as the guest gathers there. r²SCAN relaxed 4 of the potential's forms on the faces. The two materials stay joined at the cell's second interface.", "lab_check": "This sort missed its lab check, of the sign of a guest's effect on adhesion. With the guest in the lowest form that counted on either face, r²SCAN (in some cases r²SCAN+rVV10) had the right sign in 12 of 13 cases where it lowers a measured adhesion, and in 6 of 11 where it raises one (3 of 11 before we found values on oxides' faces unsound, and stopped counting them). With the guest kept on the wire's face those were 9 of 13 and 9 of 11. Most of the measurements are loose, and a bare face can be far more reactive than a real one.", "doubts": ["Some of these results are doubtful; see the notes after them."], "with_the_guest_on_the_face_of_the_wire": {"form": "added, 1.1 Å beyond the outermost plane of the face of Ir", "r²SCAN": {"guest_to_neighbours_A": {"Ir": [1.94, 1.94, 1.95]}, "largest_move_of_the_host_A": 0.11, "guest_Bader_charge_e": -0.79, "change_in_work_function_eV": 0.05, "segregation_energy_eV": -3.06}, "change_in_work_of_separation_eV_per_guest": {"r²SCAN": -2.32, "PBEsol": -2.44, "RPBE": -2.34}, "at_this_coverage": {"r²SCAN": {"J_m2": -0.48, "percent_of_the_clean_work": -8.8}}, "agreement": "The methods agree on the sign. In r²SCAN, PBEsol and RPBE it lowers the work of this parting, which isn't the easiest. They span 0.12 eV, or 5% of the largest."}, "with_the_guest_on_the_face_of_the_other_material": {"form": "added, 1.0 Å beyond the outermost plane of the face of Ru", "r²SCAN": {"guest_to_neighbours_A": {"Ru": [1.91, 1.91, 1.91]}, "largest_move_of_the_host_A": 0.11, "guest_Bader_charge_e": -0.93, "change_in_work_function_eV": 0.12, "segregation_energy_eV": -4.1}, "change_in_work_of_separation_eV_per_guest": {"r²SCAN": -3.36, "PBEsol": -3.43, "RPBE": -3.27}, "at_this_coverage": {"r²SCAN": {"J_m2": -0.7, "percent_of_the_clean_work": -12.8}}, "agreement": "The methods agree on the sign. In r²SCAN, PBEsol and RPBE it lowers the work of separation of the interface. They span 0.16 eV, or 5% of the largest."}, "notes_on_the_results": {"doubts": ["The clean Ir parts more easily within itself, so this isn't where the joint would break, and its own atoms may also gain by staying on the other face."]}}, "structure": {"about": "The lowest form at the interface, relaxed in r²SCAN, in Å, from the guest outwards. The interface is normal to z.", "cell": [[8.156, 4.709, 0.0], [-8.156, 4.709, 0.0], [0.0, 0.0, 21.83]], "atoms": "N 0.00 0.00 0.00; Ir 0.00 0.00 -1.86; Ru 0.00 1.73 0.74; Ru 1.50 -0.86 0.74; Ru -1.50 -0.86 0.74; Ru 0.00 0.00 2.79; Ir -1.36 -2.37 -1.57; Ir -2.73 0.00 -1.57; Ir 1.37 -2.37 -1.58; Ir -1.37 2.37 -1.58; Ir 1.37 2.37 -1.57; Ir 2.74 0.00 -1.57; Ru 0.00 -3.15 0.63; Ru -2.73 1.58 0.63; Ru 2.73 1.58 0.62; Ru -1.36 -2.39 2.77; Ru -2.75 0.02 2.77; Ru 2.75 0.02 2.77; Ru 1.39 2.37 2.77; Ru 1.36 -2.39 2.77; Ru -1.39 2.37 2.77; Ir -1.39 0.80 -3.86; Ir 0.00 -1.60 -3.86; Ir 1.39 0.80 -3.86; Ru 4.09 -0.79 0.62; Ru -4.09 -0.79 0.62; Ir -2.71 -1.57 -3.81; Ir 0.00 3.14 -3.81; Ir 2.72 -1.57 -3.81; Ir -4.07 -2.35 -1.56; Ir 0.00 -4.71 -1.56; Ir -4.07 2.36 -1.56; Ru 1.37 -0.79 4.87; Ru 0.00 1.58 4.87; Ru -1.37 -0.79 4.87; Ru 0.00 -4.71 2.76; Ru -4.08 2.35 2.76; Ru 4.08 2.35 2.76; Ir -4.08 0.78 -3.82; Ir 4.08 0.79 -3.82; Ir -5.44 0.00 -1.56; Ir 5.44 0.00 -1.56; Ru 5.43 1.56 0.62; Ru -5.43 1.56 0.62; Ru 2.72 1.57 4.88; Ru 0.00 -3.14 4.88; Ru -2.72 1.57 4.88; Ru -5.44 0.00 2.74; Ru 5.44 0.00 2.74; Ir -1.36 -0.79 -6.04; Ir 0.00 1.58 -6.04; Ir 1.37 -0.79 -6.04; Ru -4.08 -0.79 4.87; Ru 4.09 -0.78 4.87; Ir -2.73 1.58 -6.05; Ir 0.00 -3.15 -6.05; Ir 2.73 1.58 -6.05; Ir -5.43 -1.57 -3.82; Ir 5.44 -1.56 -3.82; Ru -6.79 -0.78 0.62; Ru 6.79 -0.78 0.62; Ru 0.00 0.00 6.97; Ir -4.08 -0.79 -6.03; Ir 4.08 -0.79 -6.03; Ru -5.43 1.57 4.87; Ru 5.43 1.57 4.87; Ru -1.36 -2.35 6.97; Ru -2.72 0.00 6.97; Ru 1.36 -2.35 6.97; Ru -1.36 2.36 6.97; Ru 1.36 2.36 6.97; Ru 2.72 0.00 6.97; Ir -6.79 0.78 -3.82; Ir 6.80 0.78 -3.82; Ir 0.00 0.00 -8.24; Ir -5.43 1.57 -6.03; Ir 5.44 1.57 -6.03; Ru -6.79 -0.78 4.87; Ru 6.80 -0.78 4.87; Ru -4.08 -2.35 6.97; Ru 4.08 -2.35 6.97; Ir -1.36 2.36 -8.24; Ir 1.36 -2.35 -8.24; Ir -1.36 -2.35 -8.24; Ir -2.72 0.00 -8.24; Ir 1.36 2.36 -8.24; Ir 2.72 0.00 -8.24; Ru -5.43 0.00 6.97; Ru 5.44 0.00 6.97; Ir -6.80 -0.78 -6.03; Ir 6.80 -0.78 -6.03; Ir -1.36 -0.78 9.14; Ir 1.36 -0.78 9.14; Ir 0.00 1.57 9.14; Ir -4.07 -2.35 -8.25; Ir 0.00 4.70 -8.25; Ir 4.08 -2.35 -8.25; Ir 0.00 -3.14 9.14; Ir -2.72 1.57 9.14; Ir 2.72 1.57 9.14; Ir -5.43 0.00 -8.24; Ir 5.44 0.00 -8.24; Ir -2.72 -3.14 9.14; Ir -4.08 -0.78 9.14; Ir -1.36 3.92 9.14; Ir 4.08 -0.78 9.14; Ir -1.36 0.79 -10.45; Ir 0.00 -1.57 -10.45; Ir 1.36 0.79 -10.45; Ru -8.15 0.00 6.97; Ir -5.43 1.57 9.14; Ir -2.71 -1.57 -10.45; Ir 0.00 3.14 -10.45; Ir 2.72 -1.57 -10.45; Ir -4.08 0.79 -10.45; Ir -1.36 -3.92 -10.45; Ir 4.08 0.79 -10.45; Ir -6.79 -0.78 9.14; Ir -5.43 -1.57 -10.45; Ir 5.44 -1.57 -10.45; Ir -6.79 0.79 -10.45"}, "run_times": ["relaxations with the learned potential PET-MAD, which propose the guest's sites, 4 runs (108 to 120 atoms): 73 to 221 s each on 16 vCPUs (AMD EPYC, Intel Xeon).", "r²SCAN relaxation, 12 runs (108 to 121 atoms): 135 to 2,432 s each on 8 vCPUs (AMD EPYC, Intel Xeon).", "r²SCAN single point, with a search for lower electronic states, in the DFT code, 8 runs (108 to 121 atoms): 302 to 1,727 s each on 16 vCPUs (AMD EPYC, Intel Xeon, Intel Xeon 6975P-C).", "r²SCAN single point, with a search for lower electronic states, in the DFT code, 2 runs (109 to 120 atoms): 39 to 90 s each on one H200.", "r²SCAN single point, with a search for lower electronic states, in the DFT code (108 atoms): 45 s on one H100.", "PBEsol stresses of the perfect crystal, for its lattice, in the DFT code (1 atoms): 5 s on 16 vCPUs (AMD EPYC).", "PBEsol single point, with a search for lower electronic states, in the DFT code (109 atoms): 26 s on one H100.", "PBEsol single point, with a search for lower electronic states, in the DFT code, 2 runs (108 to 120 atoms): 21 to 45 s each on one H200.", "RPBE stresses of the perfect crystal, for its lattice, in the DFT code (1 atoms): 5 s on 16 vCPUs (AMD EPYC).", "RPBE single point, with a search for lower electronic states, in the DFT code, 3 runs (108 to 120 atoms): 22 to 39 s each on one H200.", "PBEsol single point, with a search for lower electronic states, in the DFT code, 4 runs (120 to 121 atoms): 400 to 2,292 s each on 16 vCPUs (AMD EPYC, Intel Xeon).", "RPBE single point, with a search for lower electronic states, in the DFT code, 4 runs (120 to 121 atoms): 631 to 1,873 s each on 16 vCPUs (AMD EPYC, Intel Xeon).", "r²SCAN relaxation (120 atoms): 16 s on one H200.", "r²SCAN relaxation, 5 runs (120 to 121 atoms): 667 to 1,667 s each on 16 vCPUs (Intel Xeon).", "r²SCAN single point, with a search for lower electronic states, in the DFT code, in which at least one calculation stopped for want of memory, 2 runs: 455 to 503 s each on 16 vCPUs (Intel Xeon).", "r²SCAN single point, with a search for lower electronic states, in the DFT code, 2 runs (121 atoms): 1,143 to 1,567 s each on 32 vCPUs (Intel Xeon)."]}